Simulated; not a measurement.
{"formula": "Ti3TeCl7", "space_group": "P3m1", "property": "band gap", "method": {"name": "HSE06, without phonons or spin–orbit coupling, but for the values that name the coupling", "program": "dft", "known_error": "In our tests on 44 magnetic insulators of 3d metals, HSE06 missed the measured gap, mostly an edge of absorption, by 0.7 eV on average, and was usually too wide."}, "notes": ["The least direct gap is taken within one spin.", "HSE06's band edges were sought on its k-mesh, at points where the ground state's bands lie at or near their edges, and where its own levels pointed to a narrower gap. So a place that symmetry doesn't fix is usually taken from those bands, and is only rough.", "HSE06 can hold up moments and open a false gap in a compound that is really a metal, as many with one d electron or a mixed valence are.", "That is with the moments along c, and is only an estimate, since a magnet's band edges may be other states in the two methods.", "Coordinates of k are in the reciprocal axes of the conventional cell.", "The remaining notes are on the crystal's structure and ground state.", "r²SCAN+U+rVV10 can choose the wrong magnetic order, or give one to a crystal that really has none.", "A U can give moments to a compound with one d electron that really has none, as it does the metal SrVO₃, and VO₂, whose ions really pair."], "caution": "Some of these results are doubtful; see the notes after them.", "values": {"band_gap_eV": 2.26, "gap_type": "indirect", "valence_top_at": "L", "conduction_bottom_at": "near k = (0, 0, 0.25)", "least_direct_gap_eV": 2.36, "least_direct_gap_at": "L", "band_gap_with_spin_orbit_eV": 2.2, "sizes_of_the_largest_moments_within_atomic_spheres_μB": {"Ti": 0.83}}, "structure": {"cell": {"a": 7.227, "c": 6.249}, "sites": [["Ti", "3d", 0.1627, 0.8373, 0], ["Te", "1a", 0, 0, 0.2925], ["Cl", "1b", "1/3", "2/3", 0.7626], ["Cl", "3d", 0.4923, 0.5077, 0.2063], ["Cl", "3d", 0.8382, 0.1618, 0.7839]], "relaxed_in": "r²SCAN+U+rVV10 (U = 1.4 eV on Ti)", "starting_structure": "a calculated one, made by putting other elements into a structure from the Materials Project or the Crystallography Open Database and relaxing it with the learned potential PET-OMat"}, "ground_state": {"method": "r²SCAN+U+rVV10", "program": "dft", "energy_above_hull_meV_per_atom": 30, "band_gap_eV": 1.23, "band_gap_with_spin_orbit_eV": 1.17, "magnetic_order": "ferromagnetic"}, "notes_on_the_results": {"notes": ["Those differ slightly, which adds to the error of any difference between the runs, and can by itself fail a check.", "Both edges belong to the majority spin.", "HSE06 was started in more than one way, since it can stay in whichever state of an open shell it begins with.", "The run that is given began from a filling of the orbitals that a search in PBEsol+U had found, with a U on the d or f orbitals in its semilocal first stage alone.", "It ends 1.7 meV per atom below the state that HSE06 reaches from r²SCAN+U+rVV10's moments alone, on the same structure, though in another build of the DFT code.", "Its orbitals have less symmetry than the structure, which wasn't relaxed in that state.", "A distortion would probably widen the gap, and an edge may lie at only some of the k-points that the structure makes equivalent.", "Another state of the electrons lies only 1.7 meV per atom above this one in HSE06, and has a gap of about 2.0 eV, so the result hangs on a very small difference in energy.", "The gap with spin–orbit coupling is HSE06's, less the 0.06 eV that the coupling takes from the gap in r²SCAN+U+rVV10 on this structure.", "The remaining notes are on the crystal's structure and ground state.", "The crystal's relaxation moved far from the starting structure.", "One compound that might be among its lowest competing phases, Ti₅Te₆ (structure by analogy, space group P-3m1, with 33 atoms in its primitive cell), went uncalculated, so the energy above the hull may be too low."]}, "run_times": {"this_property": ["HSE06 single point with band energies (11 atoms, 36 k-points, bands at 2 k-points, spin-polarised): 1.9 min on 16 vCPUs (Intel Xeon).", "PBEsol+U single point (11 atoms, 12 k-points, spin-polarised): 14 s on 4 vCPUs (Intel Xeon).", "PBEsol+U single point (11 atoms, 12 k-points, spin-polarised): 6 s on 16 vCPUs (Intel Xeon).", "PBEsol+U search for the lowest filling of the orbitals (11 atoms, 12 k-points, spin-polarised, light settings): 4.4 min on 4 vCPUs (Intel Xeon).", "HSE06 single point with band energies (11 atoms, 36 k-points, bands at 2 k-points, spin-polarised): 5.8 min on 16 vCPUs (Intel Xeon).", "Together these used 2.4 vCPU-hours."]}}